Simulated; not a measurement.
{"formula": "EuMg2Cu9", "space_group": "P6_3/mmc", "property": "magnetic moments under pressure", "method": {"name": "r²SCAN, from cells of slightly less and more volume with the shape and atoms relaxed, at 0 K", "program": "dft", "known_error": "In our tests of r²SCAN on three strongly magnetic metals, the net moment's fall with pressure was within 12% of the measured one in two of them, but three times too small in YFe₂, and in 29 crystals whose d ln m/d ln V was 1 or more, another meta-GGA found no magnetic order in half, and typically differed by a factor of two in the rest."}, "notes": ["The remaining notes are on the crystal's structure and ground state.", "r²SCAN puts Eu's filled 4f levels too high, which narrows the gap of a compound of divalent Eu or closes it, and its volume can be 5% too small. It also binds trivalent Eu too weakly, by about 0.6 eV for each Eu atom beyond its usual error, in our test against measurement.", "r²SCAN can choose the wrong magnetic order in a metal."], "caution": "The crystal's structure or ground state is in some doubt; see the notes after the results.", "values": {"log_moment_slope_with_log_volume": 0.01, "hydrostatic_bulk_modulus_GPa": 103}, "structure": {"cell": {"a": 5.018, "c": 15.992}, "sites": [["Eu", "2c", "1/3", "2/3", 0.25], ["Mg", "4f", "1/3", "2/3", 0.0315], ["Cu", "2a", 0, 0, 0], ["Cu", "2b", 0, 0, 0.25], ["Cu", "2d", "1/3", "2/3", 0.75], ["Cu", "12k", 0.168, 0.336, 0.6225]], "relaxed_in": "r²SCAN", "starting_structure": "a calculated one from the Materials Project"}, "ground_state": {"method": "r²SCAN", "program": "dft", "energy_above_hull_meV_per_atom": 0, "magnetic_order": "antiferromagnetic", "kind_of_order_is_decided_in_this_method": false}, "notes_on_the_results": {"notes": ["With 2% less and more volume (steps of 0.02 in ln V), and the shape and atoms relaxed, in the same magnetic order, the pressure changes by +2.16 and −1.96 GPa, which is a bulk modulus of 103 GPa. Each 1% of volume changes a by 0.35% and c by 0.31%.", "The integral of the spin density's size, which is 0.61 μB per atom, changes by −0.02% when squeezed and by +0.01% when stretched, so d ln m/d ln V is 0.01.", "The remaining notes are on the crystal's structure and ground state.", "The magnetic order is undecided, since the lowest states are too close to rank with confidence."]}, "run_times": {"this_property": ["r²SCAN relaxation in a fixed cell, 5 runs (24 atoms, 400 k-points, spin-polarised): from 43 s (1 step) to 1.8 min (4 steps) on 16 vCPUs (AMD EPYC), summing to 5.4 min."]}}